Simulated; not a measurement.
{"formula": "Ba3Ti2O7", "space_group": "I4/mmm", "property": "Seebeck coefficient against doping and temperature", "of": {"carriers": "electrons"}, "method": {"name": "Boltzmann equation at a constant relaxation time, on r²SCAN's bands with spin–orbit coupling", "program": "The DFT code and BoltzTraP2 26.3.1", "known_error": "In our only tests with gaps over 1 eV in r²SCAN, on three oxides and TiCoSb, whose gaps reach 2.2 eV, it fell short of all 14 measured coefficients, typically by a third. Our checks add no k-points between the lines that a note describes, so a value can occasionally be off by several times what they show, above all where many bands cross near an edge, as in a supercell."}, "notes": ["Each mass is that of one parabolic band with as many electrons and the same conductivity or Seebeck coefficient.", "While one sign of carrier conducts, the coefficient depends on how the relaxation time changes with energy, and not on its length. The second set of values has scattering in proportion to the density of states, which in doped crystals missed measurements by more, nearly always falling short, and sometimes had the wrong sign.", "The highest power factor is sought among the dopings of 10¹⁷ to 10²¹ per cm³ that give the coefficient the carriers' own sign, and leave the Fermi level within 0.5 eV of the gap.", "Doping only moves the Fermi level in the static crystal's bands, which is crude at 10²¹ per cm³. Phonon drag and polarons are left out, and whether the crystal can be so doped or so heated isn't calculated.", "The remaining notes are on the crystal's structure and ground state.", "The gap in r²SCAN is typically 20 to 30% too narrow, by our tests."], "caution": "Some of these results are doubtful; see the notes after them.", "structure": {"cell": {"a": 4.004, "c": 21.34}, "sites": [["Ba", "2a", 0, 0, 0], ["Ba", "4e", 0, 0, 0.1833], ["Ti", "4e", 0, 0, 0.405], ["O", "2b", 0, 0, 0.5], ["O", "4e", 0, 0, 0.3142], ["O", "8g", 0, 0.5, 0.0945]], "relaxed_in": "r²SCAN", "starting_structure": "a calculated one from the Alexandria database"}, "values": {"net_doping_per_cm3": [1e+18, 1e+19, 1e+20, 1e+21], "seebeck_coefficient_microvolt_per_K": {"300 K": [-533, -336, -154, -28], "600 K": [-614, -416, -221, -55], "900 K": [-655, -457, -260, -81]}, "seebeck_coefficient_with_scattering_by_density_of_states_microvolt_per_K": {"300 K": [-496, -299, -117, -23], "600 K": [-582, -384, -195, -43], "900 K": [-628, -430, -236, -57]}, "seebeck_coefficient_by_axis_microvolt_per_K": {"a": {"300 K": [-533, -336, -154, -28], "600 K": [-614, -416, -221, -55], "900 K": [-655, -457, -260, -80]}, "c": {"300 K": [-446, -250, null, null], "600 K": [null, null, null, -572], "900 K": [-1168, -970, -769, -460]}}, "conductivity_over_relaxation_time_1e18_per_ohm_m_s": {"300 K": [0.039, 0.39, 3.8, 33], "600 K": [0.037, 0.37, 3.7, 32], "900 K": [0.035, 0.35, 3.5, 31]}, "conductivity_over_relaxation_time_by_axis_1e18_per_ohm_m_s": {"a": {"300 K": [0.058, 0.58, 5.7, 49], "600 K": [0.056, 0.56, 5.5, 48], "900 K": [0.053, 0.53, 5.2, 46]}, "c": {"300 K": [7.2e-06, 6.7e-05, null, null], "600 K": [null, null, null, 0.031], "900 K": [3.5e-05, 0.00036, 0.0041, 0.2]}}, "fermi_level_above_the_conduction_band_bottom_eV": {"300 K": [-0.1, -0.04, 0.04, 0.27], "600 K": [-0.25, -0.13, 0.0, 0.27], "900 K": [-0.42, -0.24, -0.05, 0.26]}, "conductivity_mass_in_electron_masses": {"300 K": [0.72, 0.72, 0.74, 0.86], "600 K": [0.76, 0.76, 0.77, 0.88], "900 K": [0.8, 0.8, 0.81, 0.92]}, "seebeck_mass_in_electron_masses": {"300 K": [1.4, 1.4, 1.4, 0.93], "600 K": [1.3, 1.3, 1.2, 0.93], "900 K": [1.2, 1.2, 1.1, 0.94]}, "highest_power_factor_over_relaxation_time_1e10_W_per_m_K2_s": {"300 K": 9.1, "600 K": 20, "900 K": 29}, "doping_at_that_power_factor_per_cm3": {"300 K": 1e+20, "600 K": 2e+20, "900 K": 3e+20}, "seebeck_coefficient_at_that_power_factor_microvolt_per_K": {"300 K": -138, "600 K": -163, "900 K": -168}, "gap_of_these_bands_eV": 2.3}, "ground_state": {"method": "r²SCAN", "program": "dft", "energy_above_hull_meV_per_atom": 7, "magnetic_order": "none"}, "notes_on_the_results": {"notes": ["The bands have a gap of 2.30 eV, against a gap of 2.31 eV without spin–orbit coupling.", "Within 0.3 eV of their bottom, the conduction bands have minima at Γ (one valley) and at the zone-boundary point k = (0, 0, 1) (one valley, 0.05 eV higher). Here k is in the reciprocal axes of the conventional cell. Valleys with a barrier of under 15 meV between them count as one. Where two bands cross, the interpolation can make the crossing look like a valley.", "The sums count the calculated bands' states within 1.2 eV of the band edges, with BoltzTraP2's limit on the Fermi function's argument (fd._FD_XMAX) set to 60. For the second set, our script finds the mean squared velocity at each energy in bins of 0.005 meV, on up to eight randomly shifted k-meshes.", "BoltzTraP2 interpolated the bands from 415 k-points that symmetry leaves distinct, and misses further points near the edges by about 1 meV. The crystal's lattice planes lie up to 10.7 Å apart, so each k-point near a band edge was put on a line of 12 across the zone, at right angles to those planes. As a check, the sums were repeated with lines of half as many, and with a Fourier series that is smoother from one line to the next, each time with other random shifts. That changes the given tables of Seebeck coefficients and conductivities by 4% or less, with a coefficient's size taken as at least 86 μV/K and at most 500. Any that it changes by over 5%, or doesn't give, is null, as is an axis's coefficient wherever its conductivity is. So is any mass or power factor that rests on one, or itself changes by over 10%, or whose best doping isn't settled.", "The values without an axis are for grains of all orientations side by side. It can conduct under 5% as well along c as it does at best, so the coefficient there is of little use."]}, "run_times": {"this_property": ["r²SCAN+SOC single point with band energies, 3 runs (12 atoms, 64 k-points): from 10 s (bands at 30 k-points) to 23 s (bands at 159 k-points) on 16 vCPUs (AMD EPYC), summing to 44 s.", "r²SCAN+SOC single point with band energies (12 atoms, 64 k-points, bands at 227 k-points): 27 s on 16 vCPUs (Intel Xeon).", "BoltzTraP2, band interpolation and Boltzmann transport, 3 runs (12 atoms, 13 bands): from 28 s (415 irreducible k-points) to 32 s (242 irreducible k-points) on 4 vCPUs (AMD EPYC), summing to 92 s.", "BoltzTraP2, band interpolation and search for valleys (12 atoms, 13 bands, 194 irreducible k-points): 4 s on 4 vCPUs (AMD EPYC).", "Together these used 25 vCPU-minutes."]}}